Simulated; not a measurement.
{"title": "Sb dissolved in Ti₅Si₃", "series": ["Guests in Ti₅Si₃, between the sites", "Guests in Ti₅Si₃, on the Si site", "Guests in Ti₅Si₃, on the Ti site", "Sb in silicides, between the sites", "Sb in silicides, on a metal's site", "Sb in silicides, on a non-metal's site"], "method": "Plane-wave PAW DFT in our DFT code, in a neutral periodic cell of the ideal crystal, of fixed size, at 0 K, with no zero-point energy or spin–orbit coupling. The learned potential PET-OMat-S 1.0 proposed starting structures, and gives none of the values. r²SCAN relaxed them with quicker settings: a 2×2×2 k-mesh, a smearing of 0.2 eV, coarser grids, larger cores for a host's late metals, and plane waves that fade out around 390 eV. r²SCAN's energies are single points at those structures, on a 5×5×5 mesh (interpolated from a coarser one) with that cutoff at 390 eV and a search for lower electronic and magnetic states, and are extrapolated from a smearing of 0.1 eV to none. PBEsol, RPBE and optB86b-vdW gave single points on the coarse mesh, with spin only where r²SCAN has moments and with those structures stretched to each one's own lattice, and take r²SCAN's correction for the mesh.", "definitions": "A solution energy is that of putting one guest atom in the crystal, and is positive where that costs energy. The guest comes from rhombohedral Sb. A removed host atom goes to a reservoir at either of two limits. Each is where the host meets that pure element (hexagonal close-packed Ti; diamond-cubic Si) or, if that comes first, where the other element's vacancies cost nothing. Each method has its own limits, which are named as in r²SCAN. These are outer bounds, which ignore antisites, the host's other compounds and any that the guest would form. A relaxation volume is by how much the defect would swell the crystal at a fixed shape (which the bulk modulus also assumes), from the cell's pressure. The strain energy is roughly what that swelling would take off the solution energy, and hasn't been taken off. A route's highest saddle includes the making of any vacancy, and so is its activation energy in equilibrium, along its easiest direction. Routes and sites that aren't listed aren't compared, and may be lower.", "known_errors": "These solution energies haven't been checked against measurements. Interstitials' barriers in compounds haven't been checked against measurements. In compounds, activation energies were on average 51% off the measured ones, and 9 of 10 were too high. That misses our mark for the values. In tests, a final mesh 1.6 times as dense moved 9 solution energies by 0.03 eV on average (0.9% of their size, and 0.06 eV at most). Cells of twice the size moved 15 solution energies by 0.05 eV on average (1.4% of their size, and 0.19 eV at most). VASP in our DFT code's place moved 9 solution energies by 0.01 eV on average (0.3% of their size, and 0.03 eV at most).", "doubts": ["Some of these results are doubtful; see the notes after them."], "host": {"name": "Ti₅Si₃", "structure": "Mn₅Si₃ type", "space_group": "P6_3/mcm (193)", "r²SCAN lattice constants, Å": [7.444, 7.444, 5.113], "r²SCAN bulk modulus, GPa": 148, "supercell": "144 sites, at least 12.89 Å from their images", "formation energy, eV per atom": {"r²SCAN": -0.81, "PBEsol": -0.84, "RPBE": -0.75, "optB86b-vdW": -0.78}, "r²SCAN chemical potentials, in eV from the pure elements'": {"Ti-rich": {"Ti": 0.0, "Si": -2.17}, "Si-rich": {"Ti": -1.3, "Si": 0.0}}}, "sites": {"on the Ti site": {"solution energy, eV": {"against pure Ti": {"r²SCAN": 2.9, "PBEsol": 2.52, "RPBE": 2.71, "optB86b-vdW": 2.63}, "Ti-rich": {"r²SCAN": 2.9, "PBEsol": 2.52, "RPBE": 2.71, "optB86b-vdW": 2.63}, "Si-rich": {"r²SCAN": 1.59, "PBEsol": 1.18, "RPBE": 1.51, "optB86b-vdW": 1.39}}, "agreement": "r²SCAN, PBEsol, RPBE and optB86b-vdW put its value against pure Ti from 2.52 to 2.90 eV, a spread of 13% of r²SCAN's value.", "in r²SCAN": {"guest's nearest atoms' distances, Å": {"Si": [2.69, 2.69, 3.01, 3.09, 3.09], "Ti": [3.05, 3.05, 3.13, 3.13, 3.13, 3.13, 3.21, 3.21, 3.21, 3.21]}, "guest's moment, μB": 0.0, "relaxation volume, Å³": 4.9, "those distances in the perfect crystal, Å": {"Si": [2.56, 2.56, 2.66, 2.77, 2.77], "Ti": [3.12, 3.12, 3.12, 3.12, 3.16, 3.16, 3.16, 3.16, 3.23, 3.23]}, "guest's distance from the site, Å": 0.21, "largest move of a host atom, Å": 0.24, "strain energy of the fixed cell, eV": 0.0, "atoms around the guest (x y z from it, Å)": "Si -2.41 -1.20 0.00; Si 2.24 1.48 0.00; Si 1.51 -2.61 0.00; Ti -2.71 1.41 0.00; Ti 0.13 3.05 0.00; Si 0.67 -1.16 2.79; Si 0.67 -1.16 -2.79; Ti -1.74 -0.20 2.59; Ti -1.74 -0.20 -2.59; Ti 1.05 1.41 2.59; Ti 1.05 1.41 -2.59; Ti -0.77 -2.83 1.29; Ti -0.78 -2.83 -1.29; Ti 2.85 -0.75 1.29; Ti 2.85 -0.75 -1.29", "each Wyckoff site's energy over the lowest, with the quicker settings, eV": [["4d", 0.61], ["6g", 0.0]]}}, "on the Si site": {"solution energy, eV": {"against pure Si": {"r²SCAN": 0.94, "PBEsol": 0.96, "RPBE": 1.04, "optB86b-vdW": 0.95}, "Ti-rich": {"r²SCAN": -1.24, "PBEsol": -1.28, "RPBE": -0.96, "optB86b-vdW": -1.12}, "Si-rich": {"r²SCAN": 0.94, "PBEsol": 0.96, "RPBE": 1.04, "optB86b-vdW": 0.95}}, "agreement": "r²SCAN, PBEsol, RPBE and optB86b-vdW put its value against pure Si from 0.94 to 1.04 eV, a spread of 11% of r²SCAN's value.", "in r²SCAN": {"guest's nearest atoms' distances, Å": {"Ti": [2.66, 2.66, 2.71, 2.71, 2.71, 2.71, 2.79, 2.86, 2.86], "Si": [3.06, 3.06]}, "guest's moment, μB": 0.0, "relaxation volume, Å³": 9.2, "those distances in the perfect crystal, Å": {"Ti": [2.56, 2.56, 2.63, 2.63, 2.63, 2.63, 2.66, 2.77, 2.77], "Si": [3.02, 3.02]}, "guest's distance from the site, Å": 0.02, "largest move of a host atom, Å": 0.12, "strain energy of the fixed cell, eV": 0.02, "atoms around the guest (x y z from it, Å)": "Ti 2.50 -0.91 0.00; Ti -0.46 -2.62 0.00; Ti 1.50 1.85 -1.31; Ti -2.35 -0.37 -1.31; Ti 1.50 1.85 1.31; Ti -2.35 -0.37 1.31; Ti -1.39 2.41 0.00; Ti 0.53 -0.92 -2.66; Ti 0.53 -0.92 2.66; Si -0.82 1.41 -2.58; Si -0.82 1.41 2.58"}}, "added, as an interstitial": {"solution energy, eV": {"r²SCAN": 0.6, "PBEsol": 0.34, "RPBE": 0.65, "optB86b-vdW": 0.42}, "agreement": "r²SCAN, PBEsol, RPBE and optB86b-vdW put it from 0.34 to 0.65 eV, a spread of 52% of r²SCAN's value.", "in r²SCAN": {"form": "The guest is on a site of Si, 0.01 Å from its centre. An atom of Si (3.2 Å from the guest) lies off the sites, 2.41 Å from an atom of Ti.", "guest's nearest atoms' distances, Å": {"Ti": [2.69, 2.69, 2.7, 2.7, 2.71, 2.71, 2.78, 2.88, 2.91], "Si": [3.04, 3.05, 3.19]}, "guest's moment, μB": 0.0, "relaxation volume, Å³": 21.5, "atoms around the guest (x y z from it, Å)": "Ti -2.55 -0.86 -0.10; Ti 0.53 -2.63 -0.10; Ti 2.33 -0.40 1.31; Ti -1.51 1.82 1.31; Ti -1.52 1.83 -1.31; Ti 2.34 -0.40 -1.31; Ti 1.39 2.41 -0.01; Ti -0.54 -0.94 -2.67; Ti -0.49 -0.85 2.73; Si 0.81 1.39 -2.57; Si 0.82 1.42 2.57; Si -1.46 -2.53 1.28", "strain energy of the fixed cell, eV": 0.1}}}, "compared": {"Ti-rich": {"lowest of these sites": {"r²SCAN": "Si site", "PBEsol": "Si site", "RPBE": "Si site", "optB86b-vdW": "Si site"}, "each route's highest saddle over the guest on its lowest site, eV": {"as an interstitial": {"r²SCAN": 4.89, "PBEsol": 4.64, "RPBE": 4.53, "optB86b-vdW": 4.49}, "by Ti vacancies": {"r²SCAN": 8.95, "PBEsol": 8.79, "RPBE": 8.11, "optB86b-vdW": 8.47}}, "lowest of these routes": {"r²SCAN": "as an interstitial", "PBEsol": "as an interstitial", "RPBE": "as an interstitial", "optB86b-vdW": "as an interstitial"}}, "Si-rich": {"lowest of these sites": {"r²SCAN": "interstitial", "PBEsol": "interstitial", "RPBE": "interstitial", "optB86b-vdW": "interstitial"}, "each route's highest saddle over the guest on its lowest site, eV": {"as an interstitial": {"r²SCAN": 3.06, "PBEsol": 3.03, "RPBE": 2.91, "optB86b-vdW": 2.95}, "by Ti vacancies": {"r²SCAN": 4.51, "PBEsol": 4.49, "RPBE": 4.09, "optB86b-vdW": 4.46}}, "lowest of these routes": {"r²SCAN": "as an interstitial", "PBEsol": "as an interstitial", "RPBE": "as an interstitial", "optB86b-vdW": "as an interstitial"}}}, "notes_on_the_results": {"doubts": ["The route by Ti vacancies has doubts, which its own record lists."]}, "run_times": ["r²SCAN relaxation of the perfect supercell, in our DFT code (144 atoms): 132 s on 16 vCPUs (AMD EPYC).", "r²SCAN single points at the full cutoff, on the fine mesh with a search for lower electronic states, and on the coarse mesh, in our DFT code (144 atoms): 1,320 s on 32 vCPUs (AMD EPYC).", "single points in PBEsol, RPBE, optB86b-vdW, in our DFT code (144 atoms): 230 s on 8 vCPUs (AMD EPYC).", "relaxations of a reference crystal or molecule in each functional, in our DFT code, 8 runs (2 to 16 atoms): 5 to 56 s each on 8 vCPUs (AMD EPYC).", "a search for single sites' forms with the learned potential PET-OMat-S 1.0, which only proposes structures, 2 runs (144 atoms): 52 to 141 s each on 4 vCPUs (AMD EPYC).", "r²SCAN relaxations of one site, in our DFT code, 2 runs (144 atoms): 128 to 291 s each on 8 vCPUs (AMD EPYC).", "r²SCAN single points at the full cutoff, on the fine mesh with a search for lower electronic states, and on the coarse mesh, in our DFT code, 6 runs (144 to 145 atoms): 79 to 130 s each on one H100.", "single points in PBEsol, RPBE, optB86b-vdW, in our DFT code, 3 runs (144 to 145 atoms): 11 to 59 s each on one H100.", "a search for forms and paths with the learned potential PET-OMat-S 1.0, which only proposes structures, 2 runs (145 atoms): 1,278 to 1,332 s each on 8 vCPUs (AMD EPYC, Intel Xeon).", "a stretch of the search for the lowest path, which is many r²SCAN relaxations and elastic bands, in our DFT code (145 atoms): 482 s on one H100."]}